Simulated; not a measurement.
{"formula": "Hf3SbS8", "space_group": "R-3m", "property": "one free layer's structure and bands, and the energy to peel it off the crystal", "method": {"name": "r²SCAN+rVV10", "program": "dft", "known_error": "In our tests its exfoliation energies lay within the wide scatter of measurements for three crystals and 35% under the one measurement for a fourth, and of gapless layers only graphene has been compared, whose work function it put 0.3 eV too low."}, "notes": ["The layer's values leave out spin–orbit coupling.", "The shortest contact between the crystal's layers is S–S.", "The layer was relaxed with about 14 Å of vacuum between its images, keeping its symmetry, and wasn't tested for distortions or unstable vibrations. Its cell is converged to about 0.3% by its stress, with any steps made between relaxations in fixed cells.", "The space group and the ground state are the bulk crystal's, as are the sizes of the errors in the later notes, though their warnings about the method hold for the layer too."], "caution": "Some of these results are doubtful; see the notes after them.", "structure": {"free_layer": {"layer_group_in_its_standard_setting": "p-3m1", "cell": {"a": 7.351, "b": 7.351, "gamma": 120.0}, "columns": ["element", "x", "y", "height_Å"], "atoms": [["Hf", 0.0, 0.5, 0.0], ["Hf", 0.5, 0.0, 0.0], ["Hf", 0.5, 0.5, 0.0], ["Sb", 0.0, 0.0, 0.0], ["S", 0.3388, 0.1694, -1.437], ["S", 0.8306, 0.1694, -1.437], ["S", 0.8306, 0.6612, -1.437], ["S", 0.3333, 0.6667, -1.424], ["S", 0.6667, 0.3333, 1.424], ["S", 0.1694, 0.3388, 1.437], ["S", 0.1694, 0.8306, 1.437], ["S", 0.6612, 0.8306, 1.437]], "relaxed_in": "r²SCAN+rVV10"}, "bulk_crystal": {"cell": {"a": 7.351, "c": 17.873}, "sites": [["Hf", "9d", 0.5, 0, 0.5], ["Sb", "3b", 0, 0, 0.5], ["S", "6c", 0, 0, 0.2463], ["S", "18h", 0.1639, 0.8361, 0.0863]], "relaxed_in": "r²SCAN+rVV10", "starting_structure": "a calculated one from the Alexandria database"}}, "values": {"exfoliation_energy_meV_per_Å2": 16.0, "exfoliation_energy_meV_per_atom": 63, "exfoliation_energy_from_a_better_stacking_meV_per_Å2": 17.0, "layer_band_gap_eV": 0.0, "layer_states_at_fermi_level_per_eV_per_atom": 0.14, "layer_work_function_eV": 6.01, "layer_magnetic_order": "none", "layer_thickness_between_outermost_nuclei_Å": 2.87, "layer_strain_when_freed_percent": 0.0, "layer_spacing_in_the_crystal_Å": 5.96, "shortest_contact_between_layers_Å": 3.72}, "ground_state": {"method": "r²SCAN+rVV10", "program": "dft", "energy_above_hull_meV_per_atom": 49, "magnetic_order": "none"}, "notes_on_the_results": {"notes": ["By an estimate from runs of rigid layers, the crystal would gain 1.0 meV/Å² by sliding its layers to another stacking.", "The remaining notes are on the crystal's structure and ground state.", "The crystal's relaxation began in space group C2/m with 12 atoms in the primitive cell, and ended within 0.03 Å of the higher symmetry of space group R-3m.", "The ground state's Fermi level lies about 0.4 eV below a gap of about 0.6 eV, with 1 hole between them for every 12 atoms."]}, "run_times": {"this_property": ["r²SCAN+rVV10 single point, 11 runs (12 atoms): from 11 s (64 k-points, cell with vacuum) to 52 s (704 k-points) on 16 vCPUs (AMD EPYC), summing to 6.0 min.", "r²SCAN+rVV10 single point (12 atoms, 64 k-points, cell with vacuum): 11 s on 4 vCPUs (AMD EPYC).", "r²SCAN+rVV10 relaxation in a fixed cell, 2 runs (12 atoms, 64 k-points, cell with vacuum): 10 s (2 steps) and 12 s (4 steps) on 16 vCPUs.", "r²SCAN+rVV10 single point with band energies (12 atoms, 64 k-points, bands at 54 k-points, cell with vacuum): 17 s on 16 vCPUs (AMD EPYC).", "Together these used 1.8 vCPU-hours."]}}